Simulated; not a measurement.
{"formula": "ZrPd6Au", "space_group": "P4/mmm", "property": "relaxed structure and formation energy", "method": {"name": "r²SCAN", "program": "dft", "known_error": "On alloys and other crystals with few anions or none in our tests, it missed measured formation enthalpies by 0.05 eV per atom and volumes by 1.5% on average. Its competing phases and elements may have used one too. Put on one zero, their energies agreed within 0.13 meV per atom in nine of ten, but about one magnetic run in fifty ended in another state."}, "notes": ["A learned potential took the relaxation's first steps, and DFT finished it. No distortion of lower symmetry was looked for, except any that an order of spins or orbitals brings, so the crystal may be unstable against one.", "The values with spin–orbit coupling rest on a further run, with no atom moved. All the others leave it out.", "The hull is built from a list of measured and predicted phases of these elements, in the same method. Most of those were relaxed by a learned potential and then loosely by DFT, which in a few left the potential's cell as it was.", "In our tests the cohesive energies of 22 transition metals missed by 0.4 eV per atom on average, and a compound carries its elements' errors in proportion.", "The states at the Fermi level are averaged over about 0.1 eV.", "A label such as Pd1 counts that element's sites, in the structure's order.", "The formation energy is relative to ω-Zr (lower in r²SCAN than its usual form), fcc Pd (ferromagnetic in r²SCAN, unlike the real metal; the moments lower that metal by about 10 meV per Pd atom) and fcc Au.", "Our list of phases has no other structure of this formula, so none was compared."], "structure": {"cell": {"a": 5.617, "c": 4.005}, "sites": [["Zr", "1a", 0, 0, 0], ["Pd", "2f", 0, 0.5, 0], ["Pd", "4k", 0.248, 0.248, 0.5], ["Au", "1c", 0.5, 0.5, 0]], "relaxed_in": "r²SCAN", "before_relaxation": {"source": "a calculated one from the Alexandria database", "space_group": "P4/mmm", "cell": {"a": 5.689, "c": 4.016}, "sites": [["Zr", "1a", 0, 0, 0], ["Pd", "2f", 0, 0.5, 0], ["Pd", "4k", 0.2484, 0.2484, 0.5], ["Au", "1c", 0.5, 0.5, 0]]}}, "values": {"formation_energy_eV_per_atom": -0.497, "energy_above_hull_meV_per_atom": 1, "cohesive_energy_eV_per_atom": 4.71, "band_gap_eV": 0.0, "states_at_fermi_level_per_eV_per_atom": 0.52, "unenhanced_sommerfeld_coefficient_mJ_per_K2_per_mol_of_atoms": 1.23, "density_g_per_cm3": 12.18, "volume_Å3_per_atom": 15.79, "magnetic_order": "none", "formation_energy_with_spin_orbit_eV_per_atom": -0.496, "band_gap_with_spin_orbit_eV": 0.0, "states_at_fermi_level_with_spin_orbit_per_eV_per_atom": 0.53, "dimensions_of_bonding": 3, "is_polar": false, "nearest_neighbours_Å": {"Pd–Pd": 2.79, "Pd–Au": 2.81, "Zr–Pd": 2.81}, "neighbours": {"Zr": "12 Pd at 2.81 Å [cuboctahedron]", "Pd1": "2 Zr at 2.81 Å, 2 Au at 2.81 Å and 8 Pd at 2.82 Å [cuboctahedron]", "Pd2": "8 Pd (2 at 2.79, 4 at 2.82 and 2 at 2.83 Å), 2 Zr at 2.81 Å and 2 Au at 2.83 Å [cuboctahedron]", "Au": "12 Pd (4 at 2.81 and 8 at 2.83 Å) [cuboctahedron]"}, "shortest_distances_of_other_pairs_Å": {"Zr–Au": 3.97}, "lowest_mixture_of_other_formulas": [{"formula": "ZrPd6Au2", "space_group": "P4_2/mnm", "share_of_atoms": 0.562, "formation_energy_eV_per_atom": -0.464, "structure_is_from": "Alexandria"}, {"formula": "ZrPd5", "space_group": "Cmmm", "share_of_atoms": 0.25, "formation_energy_eV_per_atom": -0.617, "structure_is_by_analogy": true}, {"formula": "ZrPd8", "space_group": "I4/mmm", "share_of_atoms": 0.188, "formation_energy_eV_per_atom": -0.439, "structure_is_by_analogy": true}], "energy_above_that_mixture_meV_per_atom": 1}, "notes_on_the_results": {"notes": ["The relaxed crystal is itself among the listed phases, one from Alexandria.", "No lower state came from starting with parallel spins."]}, "run_times": {"relaxation_and_ground_state": ["The learned potential PET-MAD, first guess at the structure, which DFT may not use (8 atoms): 12 s on 4 vCPUs (Intel Xeon).", "r²SCAN single point, 5 runs (8 atoms): from 7 s (250 k-points, spin-polarised, light settings) to 21 s (686 k-points) on 4 vCPUs, summing to 62 s.", "r²SCAN relaxation (8 atoms, 300 k-points, 6 steps): 24 s on 4 vCPUs (Intel Xeon Platinum 8259CL).", "r²SCAN single point with band energies (8 atoms, 350 k-points, bands at 176 k-points): 26 s on 4 vCPUs (Intel Xeon Platinum 8375C).", "r²SCAN single point with density of states (8 atoms, 175 k-points, 1,400-point k-mesh for the density of states): 9 s on 4 vCPUs (AMD EPYC).", "r²SCAN+SOC single point with density of states (8 atoms, 175 k-points, 1,400-point k-mesh for the density of states): 3 s on one H100 GPU.", "Together these used 8.9 vCPU-minutes and 3 s of an H100."]}}